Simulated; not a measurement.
{"formula": "Tl2BiP2S7", "space_group": "C2/c", "property": "relaxed structure and ground state", "method": {"name": "PBEsol", "program": "dft", "in_general": "The crystal is relaxed with density functional theory in a plane-wave PAW code, using PBEsol, a GGA functional, with spin. DFT starts from a learned potential's guess (PET-MAD or PET-OMat) where that lies near the starting structure, and from the starting structure too where the guess goes far. A few collinear magnetic orders are tried wherever a moment survives, and the relaxation keeps the starting symmetry unless such an order lowers it. All this is at 0 K, for perfectly ordered crystals, without zero-point energy, spin–orbit coupling, a Hubbard U or long-range dispersion forces.", "caveats": ["Spin–orbit coupling, which is left out, may narrow this gap. In our tests on 266 insulators with bismuth, pooled over methods from PBE and r²SCAN to hybrids and G₀W₀, it took 0.45 eV off the gap in the median, and up to 1.7."]}, "structure": {"cell": {"a": 23.011, "b": 6.627, "c": 18.474, "beta": 120.61}, "sites": [["Tl", "8f", 0.0047, 0.0434, 0.3746], ["Tl", "8f", 0.1756, 0.4923, 0.5266], ["Bi", "8f", 0.1621, 0.4388, 0.7448], ["P", "8f", 0.049, 0.4653, 0.8101], ["P", "8f", 0.1637, 0.0176, 0.1362], ["S", "8f", 0.0256, 0.4683, 0.9004], ["S", "8f", 0.0972, 0.2078, 0.8075], ["S", "8f", 0.0985, 0.2206, 0.5856], ["S", "8f", 0.1012, 0.2898, 0.3067], ["S", "8f", 0.1052, 0.2707, 0.1034], ["S", "8f", 0.2183, 0.0235, 0.7656], ["S", "8f", 0.2294, 0.0258, 0.0921]], "relaxed_in": "PBEsol", "starting_structure": "a measured one from the Crystallography Open Database", "before_relaxation": {"space_group": "C2/c", "cell": {"a": 22.964, "b": 6.694, "c": 18.472, "beta": 121.2}, "sites": [["Tl", "8f", 0.011, 0.0234, 0.3864], ["Tl", "8f", 0.1819, 0.4988, 0.5269], ["Bi", "8f", 0.1605, 0.4558, 0.7454], ["P", "8f", 0.0488, 0.4824, 0.8112], ["P", "8f", 0.1624, 0.0021, 0.1348], ["S", "8f", 0.0242, 0.4837, 0.8996], ["S", "8f", 0.0985, 0.2295, 0.8104], ["S", "8f", 0.0986, 0.2356, 0.5827], ["S", "8f", 0.1015, 0.2754, 0.3088], ["S", "8f", 0.1048, 0.252, 0.0982], ["S", "8f", 0.2168, 0.0349, 0.7642], ["S", "8f", 0.2305, 0.0085, 0.0931]]}}, "values": {"volume_Å3_per_atom": 25.26, "density_g_per_cm3": 4.95, "formation_energy_eV_per_atom": -0.388, "band_gap_eV": 1.93, "least_direct_gap_eV": 2.02, "magnetic_order": "none"}, "measured": ["Measured at 175 K: a = 22.964 Å, b = 6.694 Å, c = 18.472 Å and β = 121.20° (McGuire et al., Chemistry of Materials, 2005; COD 4000519). The relaxed volume is 0.2% smaller. In the measured cell, the relaxed fractional coordinates put every atom within 0.24 Å of its measured place."], "notes_on_the_results": {"notes": ["Relaxed Tl₂BiP₂S₇: space group C2/c, 48 atoms in the primitive cell, 25.26 Å³ per atom, 4.95 g/cm³", "Neighbours: Tl1 has 9 S at 3.14 to 3.56 Å [1 more S at 4.20 Å]. Tl2 has 6 S at 3.04 to 3.64 Å [2 more S at 3.76 to 3.81 Å]. Bi has 7 S at 2.77 to 2.98 Å. P1 has 3 S (1 at 2.00, 1 at 2.04 and 1 at 2.05 Å) and 1 P at 2.22 Å. P2 has 4 S (1 at 2.04, 2 at 2.05 and 1 at 2.08 Å). S1 has 1 P at 2.00 Å and 3 Tl (1 at 3.04, 1 at 3.27 and 1 at 3.42 Å). S2, S4 and S5 have 1 P at 2.04 to 2.05 Å, 1 Bi at 2.77 to 2.96 Å and 2 Tl at 3.07 to 3.46 Å. S3 has 1 P at 2.05 Å, 1 Bi at 2.92 Å and 3 Tl (1 at 3.09, 1 at 3.32 and 1 at 3.56 Å). S6 has 1 P at 2.08 Å, 2 Bi at 2.91 and 2.98 Å and 1 Tl at 3.35 Å. S7 has 1 P at 2.05 Å, 1 Bi at 2.78 Å (P–S–Bi 90°) and 2 Tl at 3.42 and 3.64 Å. The shortest Tl–P distance is 3.56 Å.", "DFT ends in this structure both from the starting structure and from a learned potential's guess.", "Formation energy: −0.388 eV per atom, from hcp Tl (space group P6_3/mmc), rhombohedral Bi (space group R-3m), black P (space group Cmce; measured enthalpies usually start from red P or else from white P, which lies higher) and orthorhombic S₈ (space group Fddd).", "Magnetism: no moments survive from a start with parallel spins.", "Band gap (PBEsol): 1.93 eV, indirect, from a point near k = (0.79, 0.37, 0.03) to a point near k = (0.33, 0, 0.33). The least direct gap is 2.02 eV, at a point near k = (0.48, 0, 0.29). Spin–orbit coupling, which is left out, may narrow this gap. In our tests on 266 insulators with bismuth, pooled over methods from PBE and r²SCAN to hybrids and G₀W₀, it took 0.45 eV off the gap in the median, and up to 1.7. Here k is in the reciprocal axes of the conventional cell."]}, "run_times": {"this_calculation": ["The learned potential PET-MAD, first guess at the structure, which DFT may not use (48 atoms): 35 s on 4 vCPUs (AMD EPYC).", "PBEsol single point, 2 runs (48 atoms, 10 k-points, spin-polarised): 13 to 14 s each on 16 vCPUs (AMD EPYC).", "PBEsol relaxation, 4 runs (48 atoms): from 15 s (36 k-points, 2 steps) to 39 s (10 k-points, 10 steps) on 16 vCPUs (AMD EPYC), summing to 92 s.", "PBEsol single point with band energies, 3 runs (48 atoms, 10 k-points): from 19 s (bands at 28 k-points) to 34 s (bands at 40 k-points) on 16 vCPUs (AMD EPYC), summing to 72 s.", "Together these used 53 vCPU-minutes."]}}